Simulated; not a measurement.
{"formula": "Ta4CoRh5", "space_group": "P-1", "property": "Bader charges", "method": {"name": "r²SCAN, with Bader's analysis of the density", "program": "our DFT code", "known_error": "In our tests on over 100 crystals, our DFT code's and VASP's mean charges of an element differed by 0.01 e in the median, and by about 0.3 e at most, in perchlorates, where our DFT code's match a calculation with all the electrons."}, "notes": ["Sites are numbered by element in the order of the structure's list, and are given only where an element's atoms differ by 0.05 e or more.", "A Bader charge is not an oxidation state: in a salt it's usually smaller, and in an alloy it also counts how the atoms share the space.", "Our own script averages the atoms' charges, and gives any maximum of the density on a bond between two like atoms of a non-metal or metalloid to those atoms.", "Electrons between the atoms, as in an electride, count as an atom's unless the density has a maximum there.", "The values leave out spin–orbit coupling.", "The remaining notes are on the crystal's structure and ground state.", "r²SCAN puts the magnetic metals Cr, Fe and Co too low in energy beside many of their compounds, so one that has been made can seem unstable, most of all where that element is among its competing phases.", "r²SCAN can give a metal moments that are too large, or that the real one lacks, and can choose the wrong order."], "caution": "The crystal's structure or ground state is in some doubt; see the notes after the results.", "structure": {"cell": {"a": 4.716, "b": 5.473, "c": 6.332, "alpha": 76.21, "beta": 74.12, "gamma": 76.25}, "sites": [["Ta", "2i", 0.1853, 0.3067, 0.6313], ["Ta", "2i", 0.366, 0.1219, 0.1898], ["Co", "1a", 0, 0, 0], ["Rh", "1c", 0, 0.5, 0], ["Rh", "2i", 0.2208, 0.8141, 0.5965], ["Rh", "2i", 0.3932, 0.6015, 0.2083]], "relaxed_in": "r²SCAN", "starting_structure": "a calculated one from the Alexandria database"}, "values": {"mean_charges_e": {"Ta": 1.26, "Co": -0.41, "Rh": -0.93}, "charges_of_unlike_sites_e": {"Ta1": 1.29, "Ta2": 1.23, "Rh1": -0.67, "Rh2": -1.01, "Rh3": -0.97}, "mean_basin_volumes_Å3": {"Ta": 13.4, "Co": 12.8, "Rh": 16.7}}, "ground_state": {"method": "r²SCAN", "program": "our DFT code", "energy_above_hull_meV_per_atom": 73, "magnetic_order": "antiferromagnetic", "kind_of_order_is_decided_in_this_method": false}, "notes_on_the_results": {"notes": ["The remaining notes are on the crystal's structure and ground state.", "The magnetic order is undecided, since the lowest states are too close to rank with confidence."]}, "run_times": {"this_property": ["Our DFT code, r²SCAN single point with Bader charges (20 atoms, 324 k-points, spin-polarised): 2.5 min on 16 vCPUs (AMD EPYC)."]}}